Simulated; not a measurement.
{"formula": "YOs2", "space_group": "P6_3/mmc", "property": "surface energy and work function", "of": {"face": "(0 0 0 1)", "terminations": ["Os, with Y at 0.59 Å beneath it as cut", "Y, with 3 Os at 1.64 Å beneath it as cut"]}, "method": {"name": "r²SCAN on a slab", "program": "dft", "known_error": "In our r²SCAN tests, work functions were 0.2 eV too low on average and up to 0.7 (37 faces of 16 crystals), and five elements' mean surface energies within 21% of measurement; compounds' are untested."}, "notes": ["The surface stress is rough: in our test on one face of a metal, it went from 0.8 to 1.9 N/m with the mesh and the thickness.", "The cut breaks 37.4 Y–Os (3.10 to 3.18 Å), 12.5 Os–Os (2.72 Å) and 12.5 Y–Y (3.26 Å) bonds per nm², for the two new faces together.", "The slab's two sides differ, so its energy and stress are their means, and any pair of numbers is in the order of the terminations.", "The slab is bare and stoichiometric. A learned potential (PET-OMat) chose its cut and starting positions, from which r²SCAN relaxed it, with its middle held. A reconstruction may have been missed, and no other thickness was tried.", "The values leave out spin–orbit coupling."], "caution": "The crystal's structure or ground state is in some doubt; see the notes after the results.", "structure": {"cell": {"a": 5.27, "c": 8.915}, "sites": [["Y", "4f", "1/3", "2/3", 0.0657], ["Os", "2a", 0, 0, 0], ["Os", "6h", 0.8289, 0.6578, 0.25]], "relaxed_in": "r²SCAN", "starting_structure": "a calculated one from the Materials Project", "slab": {"atoms": 24, "thickness_A": 17.8, "surface_cell": {"a": 5.27, "b": 5.27, "gamma": 120.0}}}, "values": {"mean_surface_energy_J_per_m2": 2.23, "work_function_eV": [3.1, 1.83], "mean_tensile_surface_stress_averaged_over_directions_N_per_m": 0.7, "outer_atoms_move_out_from_slab_middle_A": [{"Os": -0.44}, {"Y": -0.14}]}, "ground_state": {"method": "r²SCAN", "program": "dft", "energy_above_hull_meV_per_atom": 0, "magnetic_order": "none"}, "notes_on_the_results": {"notes": ["Another cut of this face gives 2.17 J/m².", "The remaining notes are on the crystal's structure and ground state.", "Learned potentials relaxed some other structures of this formula and put them higher, and DFT didn't calculate them, so one may still be lower."]}, "run_times": {"this_property": ["The learned potential PET-OMat, first guess at the structure, which DFT may not use (12 atoms): 13 s on 4 vCPUs (Intel Xeon).", "The learned potential PET-OMat, screening and relaxations of candidate slabs, 4 runs (at most 112 atoms): from 40 s (1 face) to 3.2 min (12 faces) on 16 vCPUs (AMD EPYC), summing to 6.4 min.", "r²SCAN relaxation in a fixed cell, 5 runs (cell with vacuum): from 43 s (24 atoms, 49 k-points, 6 steps) to 6.1 min (72 atoms, 16 k-points, 9 steps) on 16 vCPUs (Intel Xeon), summing to 15 min.", "r²SCAN single point, 10 runs: from 13 s (12 atoms, 968 k-points) to 5.4 min (72 atoms, 36 k-points, cell with vacuum) on 16 vCPUs (Intel Xeon), summing to 21 min.", "Together these used 11 vCPU-hours.", "These runs were for 5 cuts of its faces together."]}}